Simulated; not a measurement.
{"formula": "ZrTiAs", "space_group": "I4/mmm", "property": "surface energy and work function", "of": {"face": "(1 0 1)", "termination": "half a plane of Ti, with Zr at 0.66 Å beneath it as cut"}, "method": {"name": "r²SCAN on a slab", "program": "dft", "known_error": "In our r²SCAN tests, work functions were 0.2 eV too low on average and up to 0.7 (37 faces of 16 crystals), and five elements' mean surface energies within 21% of measurement; compounds' are untested."}, "notes": ["The surface stress is rough: in our test on one face of a metal, it went from 0.8 to 1.9 N/m with the mesh and the thickness.", "The cut leaves half of one plane on each side, and a face that ends in a whole plane can have very different values.", "The slab is bare and stoichiometric. A learned potential (PET-OMat) chose its cut and starting positions, from which r²SCAN relaxed it. A reconstruction may have been missed, and no other thickness was tried."], "values": {"surface_energy_J_per_m2": 2.16, "work_function_eV": 3.26, "tensile_surface_stress_averaged_over_directions_N_per_m": 2.0, "outer_atoms_move_out_from_slab_middle_A": {"Ti": -0.11}}, "structure": {"cell": {"a": 3.778, "c": 14.875}, "sites": [["Zr", "4e", 0, 0, 0.1791], ["Ti", "4c", 0, 0.5, 0], ["As", "4e", 0, 0, 0.3709]], "relaxed_in": "r²SCAN", "starting_structure": "a measured one from the Crystallography Open Database", "slab": {"atoms": 48, "thickness_A": 14.6, "surface_cell": {"a": 3.78, "b": 15.35, "gamma": 90.0}}}, "ground_state": {"method": "r²SCAN", "program": "dft", "energy_above_hull_meV_per_atom": 0, "magnetic_order": "none"}, "notes_on_the_results": {"notes": ["The cut breaks 13.8 Zr–As (2.77 Å), 13.8 Zr–Ti (3.27 Å), 13.8 Zr–Zr (3.40 to 3.78 Å), 6.9 Ti–As (2.69 Å) and 6.9 Ti–Ti (2.67 Å) bonds per nm², for the two new faces together.", "Another cut of this face gives 2.06 J/m², as the mean of its two sides.", "Another cut of this face gives 2.12 J/m², as the mean of its two sides."]}, "run_times": {"this_property": ["The learned potential PET-OMat, first guess at the structure, which DFT may not use (6 atoms): 7 s on 4 vCPUs (Intel Xeon).", "The learned potential PET-OMat, screening and relaxations of candidate slabs, 3 runs (at most 112 atoms): from 38 s (1 face) to 2.3 min (12 faces) on 16 vCPUs (AMD EPYC), summing to 3.6 min.", "r²SCAN relaxation in a fixed cell, 6 runs (cell with vacuum): from 9 s (12 atoms, 100 k-points, 4 steps) to 2.5 min (48 atoms, 30 k-points, 5 steps) on 16 vCPUs, summing to 8.8 min.", "r²SCAN single point, 4 runs: from 37 s (12 atoms, 225 k-points, cell with vacuum) to 2.7 min (6 atoms, 1,980 k-points) on 4 vCPUs (AMD EPYC), summing to 5.3 min.", "r²SCAN single point, 7 runs: from 27 s (12 atoms, 1,080 k-points) to 2.7 min (48 atoms, 60 k-points, cell with vacuum) on 16 vCPUs (AMD EPYC), summing to 11 min.", "Together these used 6.6 vCPU-hours.", "These runs were for 6 cuts of its faces together."]}}